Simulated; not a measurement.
{"material": "amorphous Hf₈₀Ba₂₀ oxide", "nominal_atomic_percent": {"Ba": 7.14, "Hf": 28.57, "O": 64.29}, "how_its_cells_were_made": "The learned potential PET-MAD-S 1.6 cooled 6 melts of about 98 atoms (starting temperature 4200 to 4500 K) at 93 to 99 K/ps, with its pressure corrected to DFT's, to 45% of their starting temperature, and then to 300 K in a few ps. VASP, in r²SCAN+rVV10 without spin, then relaxed each glass's atoms and volume at 0 K. Springs kept the hot anions from pairing. So fast a quench leaves more disorder than a real glass has, and the composition may really crystallise or unmix.", "cell": "Number 6 of 6. One cell's values scatter about the glass's.", "atoms_in_the_cell": {"Ba": 7, "Hf": 28, "O": 63}, "structure": {"method": "A learned potential's quench, last relaxed in r²SCAN+rVV10 by our DFT code.", "cubic_cell_side_angstrom": 11.131, "positions_angstrom": {"Ba": [[8.93, 10.14, 1.21], [3.5, 1.69, 3.87], [4.67, 9.0, 3.13], [10.94, 6.42, 0.06], [6.23, 4.59, 9.02], [8.56, 2.7, 0.35], [8.01, 8.26, 5.14]], "Hf": [[0.45, 7.59, 6.55], [7.84, 0.79, 4.07], [1.22, 4.11, 8.93], [5.78, 0.78, 9.91], [7.26, 3.76, 5.48], [10.94, 2.5, 4.16], [1.26, 11.09, 1.46], [3.91, 3.02, 0.44], [3.3, 6.1, 0.6], [3.39, 9.86, 10.68], [0.44, 10.12, 8.77], [7.1, 7.16, 0.96], [0.81, 7.46, 3.3], [9.68, 5.06, 7.15], [5.84, 0.33, 6.38], [2.79, 7.15, 8.64], [0.75, 3.05, 1.15], [1.76, 4.51, 5.79], [8.82, 5.33, 2.98], [8.39, 10.7, 8.45], [3.21, 1.71, 8.23], [8.56, 7.55, 9.13], [9.82, 2.0, 6.96], [4.45, 6.22, 6.19], [0.21, 10.4, 4.6], [2.93, 9.94, 6.61], [5.59, 8.79, 8.62], [5.08, 5.17, 3.29]], "O": [[5.26, 6.9, 4.5], [2.4, 1.78, 1.32], [9.7, 9.33, 9.23], [3.43, 7.78, 10.61], [1.15, 6.32, 4.98], [2.01, 3.01, 7.24], [0.47, 9.45, 2.51], [8.75, 5.3, 5.23], [5.13, 6.41, 1.69], [9.32, 10.59, 4.05], [6.27, 10.79, 8.24], [3.69, 4.8, 4.85], [6.71, 8.92, 1.57], [2.0, 0.12, 8.06], [5.26, 1.98, 8.28], [7.76, 1.09, 2.21], [0.07, 3.91, 10.69], [8.16, 5.19, 1.12], [0.55, 5.57, 7.44], [1.98, 5.79, 9.93], [6.24, 2.01, 5.16], [10.98, 1.22, 0.73], [7.85, 0.51, 10.11], [0.59, 9.68, 6.7], [2.64, 2.96, 9.77], [10.55, 3.35, 8.28], [3.01, 5.36, 7.4], [1.29, 10.18, 10.64], [8.83, 5.58, 8.97], [5.41, 9.87, 10.4], [2.31, 10.07, 4.7], [8.27, 3.46, 7.2], [3.48, 9.22, 8.63], [3.74, 0.69, 10.07], [7.97, 7.06, 2.89], [4.47, 4.78, 10.8], [2.66, 7.81, 6.57], [11.02, 1.02, 5.66], [8.85, 7.75, 0.01], [2.24, 4.44, 1.14], [8.89, 2.43, 4.76], [10.34, 3.51, 2.46], [5.98, 4.95, 6.45], [0.75, 0.86, 3.28], [10.85, 3.72, 5.81], [4.96, 9.48, 6.54], [10.6, 6.31, 2.56], [2.39, 7.11, 2.17], [4.85, 6.99, 8.06], [8.12, 0.62, 6.72], [5.79, 2.39, 11.07], [1.6, 3.34, 4.12], [6.66, 7.36, 9.9], [4.5, 3.52, 2.31], [6.9, 4.46, 3.57], [3.17, 10.33, 1.46], [7.55, 8.78, 7.84], [10.8, 8.38, 4.8], [0.93, 8.07, 8.64], [6.41, 10.58, 4.64], [10.22, 0.53, 8.34], [9.66, 7.2, 7.13], [3.85, 0.73, 6.37]]}}, "density": {"method": "The volume that VASP's r²SCAN+rVV10 gave after the learned potential's quench.", "known_error": "It was 4% from the measured density (root mean square) in 45 oxide glasses and dense films.", "g_per_cm3": 8.39}, "thermal_conductivity": {"method": "Calculated by the harmonic theory of Allen and Feldman, in r²SCAN+rVV10 without spin, by our plane-wave PAW DFT code. That relaxed the cell's atoms again at its volume, to 0.003 eV/Å, and found its force constants by perturbation theory, at 500 eV and Γ. They were interpolated to 4×4×4 wavevectors, with the long-ranged forces of the Born charges. A mode's diffusivity sums its couplings to the others by the heat flux, and we gave that sum's delta function a Gaussian's standard deviation of 1.1 meV, which is four spacings of the lower half of the modes. The modes have Bose–Einstein statistics, and the structure is frozen at every temperature. Anharmonicity, the long free paths of sound waves, any electrons' heat and a film's interfaces are left out.", "known_error": "It usually reads low, and it failed its check on films. For about 55 bulk oxide glasses at room temperature, it gave a median 0.8 of the measured value, and 0.65 to 1.1 for eight in ten. About a quarter of those were measured as diffusivities, which we multiplied by our own heat capacities. For 19 oxide and nitride films the median was 0.8 too, but that range was 0.5 to 1.6, and it predicted the changes between one laboratory's films no better than assuming none. In–Zn and In–Ga–Zn oxides read 0.45 to 0.75, and no oxide of Hf or Zr could be checked. Other temperatures are nearly unchecked, and the cold values can be much lower still, as Si₃N₄'s was at 100 K.", "at_300_k_w_per_m_k": 0.671, "along_x_y_and_z_at_300_k_w_per_m_k": [0.696, 0.671, 0.646], "by_temperature_w_per_m_k": {"100 K": 0.342, "150 K": 0.463, "200 K": 0.556, "250 K": 0.623, "300 K": 0.671, "400 K": 0.73, "500 K": 0.763, "600 K": 0.783}}, "dielectric_response": {"method": "Perturbation theory in r²SCAN+rVV10 by our DFT code, on a shifted 2×2×2 mesh, with the ions' part from the harmonic modes at Γ. One soft mode can dominate that part in a cell.", "known_error": "These weren't themselves checked against measurements. In 356 oxide cells both constants were a median 2% above those of a method in VASP, whose static constant erred by about 25% against measured oxides. That one was 1.6 to 1.8 times too high for five of nine films with much La or Zr, and only 0.4 to 0.6 of the four highest measured constants, those of Nb₂O₅, SrTa₂O₆, LaLuO₃ and a bismuth borate.", "electronic_dielectric_constant": 4.0, "static_dielectric_constant": 16.4, "mean_born_charges_e": {"Ba": 2.85, "Hf": 4.74, "O": -2.42}}, "run_times": ["r²SCAN+rVV10 relaxation, perturbation theory with a field and Allen–Feldman sums in our DFT code (98 atoms): 862 s on 16 vCPUs (AMD EPYC)."]}